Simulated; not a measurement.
{"material": "amorphous Al₇₀Mg₂₀Ti₁₀ oxide", "family": "silicate glasses and oxynitrides", "design": {"base": "Al", "second": "Ti", "second_percent": 10, "third": "Mg", "third_percent": 20, "fourth": null, "fourth_percent": 0, "nitrogen": 0}, "nominal_atomic_percent": {"Al": 28.57, "Mg": 8.16, "O": 59.18, "Ti": 4.08}, "method": "One cell of this glass, which learned potentials quenched from the melt and DFT then relaxed. One cell's values scatter about the glass's. Springs kept the hot anions from pairing. So fast a quench leaves more disorder than a real glass has, and the composition may really crystallise or unmix. VASP then calculated the cells in r²SCAN+rVV10 at one k-point, without spin. A cell counts as relaxed if no force is over 0.15 eV/Å. A learned potential proposes how the ions follow a strain or a field, and directions in which it slides are pinned. That can leave one cell's modulus a fifth too high. The moduli are Voigt's averages, an upper bound. Neighbours are counted within 1.32 times the cation's usual distance to its three nearest anions, and their means are over the cations. The mean bond length averages each kind of bond's median. The formation energy is from the elements' crystals and molecules, whose runs had their own cutoff and k-meshes, with no correction. The electrons' responses are plain r²SCAN's. The spectrum is of independent electrons on a finer mesh, with the empty bands raised by HSE06's shift. Tauc's line is fitted where α is 30,000 to 200,000 per cm, and no gap is given where it ends well below the cells' lowest transitions. The index is at 633 nm, from ε∞ in a finite field, with that spectrum's dispersion.", "check_against_measurements": {"summary": "Against measurements on dense films and bulk glasses of oxides and oxynitrides, this method's mean error, and its root-mean-square error in a change, were: density 1% low and 5% (45 cases); Young's modulus 18% low and 21% (29 cases); index 1% high and 3% (34 cases); dielectric constant κ 3% low and 37% (76 cases); Tauc gap 13% low and 23% (31 cases, and 1 with no value). Over amorphous materials of all sorts, they were 1% high and 2% for 50 bond lengths, and 1% high and 13% for 53 coordination numbers. No formation energy or thermal conductivity was compared.", "properties": {"density": {"bar": "met", "least_change_taken_as_resolved": "12%"}, "Young's modulus": {"bar": "missed, with an error in a change of 21% (23% among films), against a bar of 11% and 64% for predicting no change", "least_change_taken_as_resolved": "26%"}, "refractive index": {"bar": "missed, with an error in a change of 4.1% among films, against a bar of 3.5% and 19% for predicting no change", "least_change_taken_as_resolved": "7%"}, "dielectric constant κ": {"bar": "missed, with an error in a change of 37% (45% among films), against a bar of 15% and 90% for predicting no change", "least_change_taken_as_resolved": "45%"}, "Tauc gap": {"bar": "missed, with an error in a change of 23%, against a bar of 9% and 39% for predicting no change", "least_change_taken_as_resolved": "26%"}, "mean bond length": {"bar": "missed, with an error in a change of 2.7% among films, against a bar of 2% and 22% for predicting no change", "least_change_taken_as_resolved": "4%"}, "mean coordination number": {"bar": "missed, with an error in a change of 13% (15% among films), against a bar of 10% and 69% for predicting no change", "least_change_taken_as_resolved": "17%"}}}, "atoms_in_the_cell": {"Al": 28, "Mg": 8, "O": 58, "Ti": 4}, "density_g_per_cm3": 3.148, "youngs_modulus_gpa": 134.414, "mean_coordination": 4.575, "mean_bond_length_angstrom": 1.858, "formation_energy_ev_per_atom": -3.175, "static_dielectric_constant": 9.263, "refractive_index": 1.75, "tauc_gap_ev": 4.344, "bulk_modulus_gpa": 107.083, "shear_modulus_gpa": 52.066, "electronic_dielectric_constant": 2.993, "hse06_gap_between_levels_at_gamma_ev": 4.005, "failures": [], "structure_from_the_learned_potential": {"cubic_cell_side_angstrom": 10.294, "positions_angstrom": {"Al": [[2.69, 1.534, 7.681], [9.939, 0.513, 6.054], [8.291, 7.949, 8.595], [5.825, 3.968, 7.925], [8.584, 3.992, 5.454], [5.877, 8.034, 6.581], [0.941, 7.297, 2.346], [5.672, 9.951, 3.868], [5.128, 5.371, 1.866], [7.781, 6.671, 3.544], [2.468, 1.208, 0.338], [5.134, 2.244, 5.475], [5.925, 5.405, 4.846], [3.509, 9.762, 5.958], [6.224, 3.138, 0.614], [1.706, 6.981, 0.002], [3.581, 8.73, 8.722], [8.304, 3.818, 2.482], [0.977, 5.44, 4.761], [9.715, 0.113, 10.143], [5.272, 0.572, 9.861], [3.321, 4.115, 4.122], [1.296, 8.47, 5.086], [3.009, 1.095, 3.573], [8.549, 5.11, 8.273], [3.587, 9.095, 1.593], [7.307, 0.806, 1.574], [9.113, 7.614, 6.133]], "Mg": [[5.561, 6.301, 9.209], [8.771, 6.224, 0.799], [0.079, 2.511, 3.735], [0.558, 3.256, 7.024], [9.519, 2.998, 0.218], [0.963, 9.296, 8.186], [1.672, 4.288, 1.826], [3.496, 6.249, 6.67]], "O": [[0.321, 6.88, 5.417], [1.222, 5.77, 3.082], [6.615, 4.365, 1.824], [2.398, 10.067, 4.592], [8.757, 5.552, 2.649], [1.173, 0.277, 9.909], [2.562, 5.056, 5.398], [5.133, 6.828, 0.786], [0.057, 9.1, 6.328], [2.447, 7.798, 1.475], [2.162, 3.212, 8.099], [7.699, 5.51, 5.158], [7.885, 7.907, 2.149], [8.243, 3.022, 4.064], [9.097, 4.745, 9.861], [5.054, 8.972, 2.536], [9.146, 0.031, 1.546], [10.127, 3.394, 2.044], [4.954, 3.89, 4.806], [2.875, 0.424, 1.917], [3.796, 1.457, 6.288], [4.798, 1.212, 3.988], [2.125, 7.788, 8.852], [0.16, 7.144, 0.786], [2.884, 9.962, 7.669], [8.368, 8.104, 4.527], [4.271, 4.845, 8.104], [0.097, 3.978, 5.18], [7.252, 0.104, 3.249], [4.14, 9.448, 10.224], [2.175, 5.322, 10.256], [8.919, 3.747, 7.204], [7.897, 2.44, 1.289], [8.97, 1.496, 9.322], [9.868, 0.613, 4.265], [8.374, 0.964, 6.577], [6.231, 0.423, 8.376], [6.591, 2.968, 9.168], [9.478, 9.097, 9.047], [5.256, 9.361, 5.519], [6.836, 5.372, 8.055], [7.384, 7.259, 9.918], [6.008, 6.273, 3.326], [3.716, 1.54, 9.324], [6.306, 2.775, 6.676], [4.902, 7.849, 8.068], [7.554, 8.266, 7.01], [9.258, 6.668, 7.74], [0.475, 8.575, 3.419], [6.755, 9.795, 0.417], [4.742, 4.185, 0.253], [2.789, 8.036, 5.942], [5.616, 1.515, 1.043], [2.118, 2.873, 0.566], [2.277, 2.684, 3.741], [5.269, 6.539, 5.924], [0.952, 1.324, 6.886], [3.63, 4.813, 2.587]], "Ti": [[6.442, 8.159, 1.129], [7.522, 1.601, 8.015], [9.059, 9.552, 3.283], [3.126, 3.942, 9.583]]}}, "structure_relaxed_by_dft": {"cubic_cell_side_angstrom": 10.296, "positions_angstrom": {"Al": [[2.69, 1.533, 7.691], [9.946, 0.514, 6.05], [8.293, 7.952, 8.599], [5.826, 3.969, 7.924], [8.575, 3.982, 5.455], [5.875, 8.037, 6.588], [0.946, 7.294, 2.355], [5.677, 9.954, 3.874], [5.134, 5.378, 1.862], [7.79, 6.671, 3.546], [2.484, 1.205, 0.342], [5.129, 2.25, 5.475], [5.922, 5.412, 4.844], [3.506, 9.767, 5.963], [6.226, 3.143, 0.608], [1.703, 6.983, 0.008], [3.58, 8.73, 8.725], [8.306, 3.822, 2.47], [0.962, 5.436, 4.766], [9.72, 0.109, 10.147], [5.281, 0.568, 9.866], [3.318, 4.12, 4.118], [1.295, 8.471, 5.09], [3.007, 1.092, 3.57], [8.548, 5.113, 8.274], [3.597, 9.089, 1.595], [7.31, 0.809, 1.579], [9.115, 7.619, 6.135]], "Mg": [[5.566, 6.303, 9.217], [8.773, 6.23, 0.803], [0.068, 2.508, 3.725], [0.561, 3.255, 7.024], [9.507, 2.997, 0.205], [0.963, 9.298, 8.182], [1.674, 4.29, 1.819], [3.489, 6.248, 6.653]], "O": [[0.313, 6.88, 5.42], [1.223, 5.761, 3.086], [6.627, 4.38, 1.804], [2.396, 10.074, 4.597], [8.765, 5.552, 2.649], [1.172, 0.296, 9.909], [2.55, 5.048, 5.398], [5.132, 6.838, 0.786], [0.052, 9.103, 6.327], [2.448, 7.798, 1.482], [2.15, 3.208, 8.121], [7.698, 5.507, 5.153], [7.897, 7.912, 2.15], [8.245, 3.024, 4.053], [9.086, 4.75, 9.869], [5.062, 8.975, 2.541], [9.142, 0.031, 1.546], [10.134, 3.386, 2.025], [4.954, 3.896, 4.801], [2.881, 0.415, 1.917], [3.805, 1.459, 6.303], [4.796, 1.211, 3.994], [2.122, 7.796, 8.865], [0.159, 7.143, 0.797], [2.883, 9.963, 7.674], [8.366, 8.107, 4.527], [4.267, 4.836, 8.098], [0.086, 3.969, 5.179], [7.257, 0.105, 3.254], [4.14, 9.452, 10.227], [2.176, 5.326, 10.266], [8.916, 3.746, 7.209], [7.892, 2.445, 1.283], [8.956, 1.486, 9.332], [9.869, 0.609, 4.264], [8.388, 0.976, 6.58], [6.239, 0.421, 8.377], [6.595, 2.967, 9.168], [9.485, 9.095, 9.051], [5.253, 9.36, 5.522], [6.835, 5.374, 8.06], [7.386, 7.259, 9.923], [6.019, 6.276, 3.317], [3.725, 1.537, 9.322], [6.31, 2.78, 6.671], [4.909, 7.854, 8.082], [7.554, 8.266, 7.015], [9.257, 6.669, 7.743], [0.475, 8.575, 3.424], [6.755, 9.794, 0.424], [4.756, 4.205, 0.245], [2.785, 8.038, 5.952], [5.617, 1.519, 1.041], [2.162, 2.876, 0.584], [2.28, 2.685, 3.736], [5.265, 6.548, 5.921], [0.956, 1.325, 6.885], [3.641, 4.815, 2.584]], "Ti": [[6.447, 8.158, 1.134], [7.524, 1.605, 8.017], [9.058, 9.549, 3.286], [3.132, 3.945, 9.59]]}}, "run_times": ["melt and quench on the learned potential PET-MAD-S 1.6 (with VASP's single points, to correct its pressure), 6 runs (98 atoms): 6,081 to 10,310 s each on 4 vCPUs (AMD EPYC).", "r²SCAN+rVV10 relaxation in VASP, 6 runs (98 atoms): 272 to 665 s each on 16 vCPUs (AMD EPYC).", "r²SCAN response to a field in VASP, 4 runs (98 atoms): 519 to 1,132 s each on 16 vCPUs (AMD EPYC, Intel Xeon).", "r²SCAN+rVV10 force constants in VASP, 4 runs (98 atoms): 461 to 886 s each on 16 vCPUs (AMD EPYC, Intel Xeon).", "r²SCAN+rVV10 elastic constants in VASP, 6 runs (98 atoms): 600 to 907 s each on 16 vCPUs (AMD EPYC, Intel Xeon).", "HSE06 levels in VASP, 4 runs (98 atoms): 106 to 138 s each on 16 vCPUs (AMD EPYC, Intel Xeon).", "r²SCAN optical spectrum in VASP, 4 runs (98 atoms): 257 to 513 s each on 16 vCPUs (AMD EPYC, Intel Xeon)."]}